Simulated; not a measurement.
{"formula": "Sr2PdO4", "space_group": "Pbam", "property": "relaxed structure and formation energy", "method": {"name": "r²SCAN", "program": "dft", "known_error": "On oxides and halides in our tests, it missed measured formation enthalpies by 0.07 eV per atom and volumes by 1% on average. Its competing phases and elements may have used one too. Put on one zero, their energies agreed within 0.13 meV per atom in nine of ten, but about one magnetic run in fifty ended in another state."}, "notes": ["A learned potential took the relaxation's first steps, and DFT finished it. No distortion of lower symmetry was looked for, except any that an order of spins or orbitals brings, so the crystal may be unstable against one.", "The hull is built from a list of measured and predicted phases of these elements, in the same method. Most of those were relaxed by a learned potential and then loosely by DFT, which in a few left the potential's cell as it was.", "In our tests the cohesive energies of 22 transition metals missed by 0.4 eV per atom on average, and a compound carries its elements' errors in proportion.", "A label such as O1 counts that element's sites, in the structure's order.", "The formation energy is relative to fcc Sr (ferromagnetic in r²SCAN, unlike the real metal; the moments lower that metal by about 8 meV per Sr atom), fcc Pd (ferromagnetic in r²SCAN, unlike the real metal; the moments lower that metal by about 10 meV per Pd atom) and O₂ molecules.", "Our list of phases has no other structure of this formula, so none was compared."], "caution": "Some of these results are doubtful; see the notes after them.", "structure": {"cell": {"a": 6.094, "b": 9.835, "c": 3.312}, "sites": [["Sr", "4g", 0.0792, 0.3188, 0], ["Pd", "2b", 0, 0, 0.5], ["O", "4g", 0.1968, 0.0504, 0], ["O", "4h", 0.1292, 0.8112, 0.5]], "relaxed_in": "r²SCAN", "before_relaxation": {"source": "a calculated one from the Open Quantum Materials Database", "space_group": "Pbam", "cell": {"a": 6.062, "b": 9.828, "c": 3.335}, "sites": [["Sr", "4g", 0.0778, 0.3197, 0], ["Pd", "2b", 0, 0, 0.5], ["O", "4g", 0.2003, 0.0506, 0], ["O", "4h", 0.1312, 0.8093, 0.5]]}}, "values": {"formation_energy_eV_per_atom": -1.984, "energy_above_hull_meV_per_atom": 80, "cohesive_energy_eV_per_atom": 4.71, "band_gap_eV": 0.85, "gap_is_direct": false, "least_direct_gap_eV": 1.05, "density_g_per_cm3": 5.78, "volume_Å3_per_atom": 14.18, "magnetic_order": "none", "dimensions_of_bonding": 3, "is_polar": false, "nearest_neighbours_Å": {"Pd–O": 2.02, "Sr–O": 2.43}, "neighbours": {"Sr": "7 O at 2.43 to 2.74 Å", "Pd": "6 O (2 at 2.02 and 4 at 2.10 Å) [PdO₆ octahedron, angles 76 to 104°]", "O1": "2 Pd at 2.10 Å (104° apart) and 3 Sr (2 at 2.66 and 1 at 2.74 Å)", "O2": "1 Pd at 2.02 Å and 4 Sr (2 at 2.43 and 2 at 2.45 Å)"}, "shortest_distances_of_other_pairs_Å": {"Sr–Sr": 3.31, "Pd–Pd": 3.31, "Sr–Pd": 3.53}, "lowest_mixture_of_other_formulas": [{"formula": "Sr7Pd4O15", "space_group": "Pc", "share_of_atoms": 0.825, "formation_energy_eV_per_atom": -1.985, "structure_is_by_analogy": true}, {"formula": "Sr4PdO6", "space_group": "R-3c", "share_of_atoms": 0.175, "formation_energy_eV_per_atom": -2.442, "structure_is_from": "the Materials Project"}], "energy_above_that_mixture_meV_per_atom": 80}, "notes_on_the_results": {"notes": ["Through its 7 O, Sr shares faces with 2 Sr, edges with 3 Sr and 4 Pd, and corners with 6 Sr and 2 Pd. Through its 6 O, Pd shares edges with 8 Sr and 2 Pd, and corners with 4 Sr.", "The relaxed crystal is itself among the listed phases, one from OQMD.", "No moments survive from a start with parallel spins.", "The band gap is indirect, from Γ to a point near k = (0.5, 0, 0.33). The least direct gap lies at the zone-boundary point k = (0, 0, 0.5). Here k is in the reciprocal axes of the conventional cell.", "In our tests on compounds of Rh, Ir, Pd, Pt or Au with oxygen or a halogen, so narrow a gap in r²SCAN was typically 45 to 65% narrower than HSE06's, which may itself be too wide."]}, "run_times": {"relaxation_and_ground_state": ["The learned potential PET-MAD, first guess at the structure, which DFT may not use (14 atoms): 18 s on 4 vCPUs (AMD EPYC).", "r²SCAN single point, 3 runs (14 atoms): from 14 s (48 k-points, spin-polarised) to 20 s (192 k-points) on 4 vCPUs (AMD EPYC), summing to 52 s.", "r²SCAN relaxation (14 atoms, 135 k-points, 5 steps): 9 s on 16 vCPUs (AMD EPYC).", "r²SCAN single point with band energies (14 atoms, 112 k-points, bands at 121 k-points): 11 s on 16 vCPUs (AMD EPYC).", "r²SCAN single point with band energies (14 atoms, 112 k-points, bands at 25 k-points): 19 s on 4 vCPUs (AMD EPYC).", "Together these used 11 vCPU-minutes."]}}